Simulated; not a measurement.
{"formula": "Pb5Bi2Se8", "space_group": "P-3m1", "property": "orbital make-up of the electronic states", "method": {"name": "r²SCAN+rVV10, with Löwdin's projections of the states", "program": "our DFT code", "known_error": "In our tests on 61 crystals, our DFT code and VASP agreed within 0.05 eV on a centre and 1 point on a share nine times in ten, but another choice of orbitals often changes a share by 10 to 60% of itself, and typically moves a centre by 0.1 eV, or by 0.3 for an early metal's d and 0.7 for a metal's p."}, "notes": ["Our DFT code projects the states on free atoms' orbitals, made orthogonal by Löwdin's method, and our own script averages over energy, so counts and shares are approximate.", "A shell's centre is the mean energy of the middle 80% of its filled states, over all its element's atoms, and its marks are the means around their 10% and 90% points. Its count includes its share of the bonds, so a formally empty shell has one too.", "Energies are from the valence-band top, and states are counted down to −17 eV. A shell may have gaps between its marks, so its centre is a mean and needn't be a level. Weight in a distant band can pull a mark far out, and the centre too.", "The shares of the highest filled and the lowest empty state are means over any states that are degenerate with them. Those within 0.3 eV can differ, since a flatter band nearby can outweigh that state.", "The rest of the states lies in shells that aren't named, such as most elements' outer s, or in no orbital, as between the atoms.", "These states are calculated without spin–orbit coupling, which would split Bi 6p, Pb 6p and Se 4p, and could mix or swap the make-up of the band edges.", "The remaining notes are on the crystal's structure and ground state.", "The ground state's two gaps alone don't show whether spin–orbit coupling has inverted the bands.", "Without spin–orbit coupling, the gap in r²SCAN+rVV10 of a compound of Pb, Bi or Po can be far wider than the real one, as it is in PbTe and Bi₂Te₃.", "With spin–orbit coupling a gap in r²SCAN+rVV10 is usually too narrow, unless the bands are inverted, so it needn't be nearer the real one than the gap without."], "structure": {"cell": {"a": 4.269, "c": 27.502}, "sites": [["Pb", "1a", 0, 0, 0], ["Pb", "2d", "1/3", "2/3", 0.1314], ["Pb", "2d", "1/3", "2/3", 0.7368], ["Bi", "2c", 0, 0, 0.3972], ["Se", "2c", 0, 0, 0.197], ["Se", "2d", "1/3", "2/3", 0.3284], ["Se", "2d", "1/3", "2/3", 0.5492], ["Se", "2d", "1/3", "2/3", 0.9344]], "relaxed_in": "r²SCAN+rVV10", "starting_structure": "a calculated one, made by putting other elements into a structure from the Materials Project or the Crystallography Open Database and relaxing it with the learned potential PET-OMat"}, "values": {"filled_shells": {"Pb 6s": {"electrons_per_atom": 1.9, "centre_eV": -7.49, "lower_mark_eV": -9.6, "upper_mark_eV": -1.6}, "Pb 6p": {"electrons_per_atom": 1.6, "centre_eV": null, "lower_mark_eV": null, "upper_mark_eV": -1.5}, "Bi 6s": {"electrons_per_atom": 2.0, "centre_eV": -10.63, "lower_mark_eV": -13.7, "upper_mark_eV": -4.4}, "Bi 6p": {"electrons_per_atom": 2.3, "centre_eV": null, "lower_mark_eV": null, "upper_mark_eV": -2.0}, "Se 4p": {"electrons_per_atom": 4.6, "centre_eV": -2.48, "lower_mark_eV": -5.4, "upper_mark_eV": -0.9}}, "shares_within_0.3_eV_of_the_valence_band_top_percent": {"Se 4p": 66, "Pb 6s": 21, "Pb 6p": 7, "Bi 6p": 2, "Bi 6s": 2, "the rest": 3}, "shares_within_0.3_eV_of_the_conduction_band_bottom_percent": {"Bi 6p": 34, "Pb 6p": 34, "Se 4p": 13, "Pb 6s": 2, "the rest": 18}, "shares_of_the_highest_filled_state_percent": {"Se 4p": 61, "Pb 6s": 17, "Pb 6p": 8, "Bi 6p": 5, "Bi 6s": 2, "the rest": 6}, "shares_of_the_lowest_empty_state_percent": {"Pb 6p": 40, "Bi 6p": 30, "Se 4p": 6, "Pb 6s": 1, "the rest": 22}}, "ground_state": {"method": "r²SCAN+rVV10", "program": "our DFT code", "energy_above_hull_meV_per_atom": 4, "magnetic_order": "none"}, "notes_on_the_results": {"notes": ["Part of Pb 6p lies far down, among the s bands, which pull its lower mark down to −12.7 eV, and can pull its centre too, which comes out at −4.06 eV, so neither is given as a value.", "Part of Bi 6p lies far down, among the s bands, which pull its lower mark down to −10.5 eV, and can pull its centre too, which comes out at −3.96 eV, so neither is given as a value."]}, "run_times": {"this_property": ["Our DFT code, r²SCAN+rVV10 single point with density of states (15 atoms, 192 k-points, 675-point k-mesh for the density of states): 38 s on 16 vCPUs (Intel Xeon)."]}}